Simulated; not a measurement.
{"formula": "LiBr7", "space_group": "P-1", "property": "effective masses", "method": {"name": "r²SCAN+rVV10 without spin–orbit coupling or phonons, as the bare bands' conductivity masses, averaged over each edge's carriers at 300 K", "program": "The DFT code and BoltzTraP2 26.3.1", "known_error": "We have no test on bands as narrow as its holes', whose masses depend strongly on the functional, and whose real carriers often hop as small polarons, while in our tests the electrons' masses of 12 semiconductors were 8% off HSE06's."}, "notes": ["A carrier's mass is the harmonic mean over directions.", "The distance to the next band is the least at one k-point, among the states within 0.1 eV of the edge.", "Values are capped at 50 mₑ. A heavier mass is only rough, and the interpolation's noise can make it far too light.", "Coordinates of k are in the reciprocal axes of the conventional cell.", "The remaining notes are on the crystal's structure and ground state.", "The gap of a halide in r²SCAN+rVV10 is typically 25 to 35% too narrow, by our tests."], "caution": "Some of these results are doubtful; see the notes after them.", "values": {"electron_mass_mₑ": 0.3, "electron_masses_by_direction_mₑ": {"along a": 0.1, "normal to the ab plane": 17, "at 4° from the normal to the ac plane": 28}, "electron_mass_within_layers_mₑ": 0.2, "electron_density_of_states_mass_mₑ": 3.3, "effective_density_of_conduction_states_at_300_K_per_cm3": 1.5e+20, "conduction_bottom_at": "near k = (−0.5, 0.11, 0.42)", "distance_to_the_next_conduction_band_eV": 0.0, "hole_mass_mₑ": 5.5, "hole_masses_by_direction_mₑ": {"at 3° from b": 2.1, "at 10° from the normal to the ab plane": 18, "normal to the bc plane": "over 50"}, "hole_mass_within_layers_mₑ": 13, "hole_density_of_states_mass_mₑ": 8.8, "effective_density_of_valence_states_at_300_K_per_cm3": 6.5e+20, "valence_top_at": "near k = (0.31, −0.05, 0.31)", "distance_to_the_next_valence_band_eV": 0.12}, "structure": {"cell": {"a": 8.337, "b": 7.559, "c": 8.612, "alpha": 96.98, "beta": 101.01, "gamma": 66.23}, "sites": [["Li", "2i", 0.2066, 0.4757, 0.1486], ["Br", "2i", 0.0648, 0.2256, 0.9684], ["Br", "2i", 0.0973, 0.2384, 0.2659], ["Br", "2i", 0.1454, 0.2483, 0.573], ["Br", "2i", 0.1739, 0.7377, 0.4177], ["Br", "2i", 0.464, 0.7588, 0.8181], ["Br", "2i", 0.4638, 0.7526, 1.0969], ["Br", "2i", 0.5304, 0.2552, 0.5796]], "relaxed_in": "r²SCAN+rVV10", "starting_structure": "a calculated one from the Open Quantum Materials Database"}, "ground_state": {"method": "r²SCAN+rVV10", "program": "dft", "energy_above_hull_meV_per_atom": 38, "magnetic_order": "none"}, "notes_on_the_results": {"notes": ["Holes, whose edge lies at a point near k = (0.31, −0.05, 0.31): 2.11 mₑ at 3° from b, 18.3 at 10° from the normal to the ab plane and 68 normal to the bc plane, with a harmonic mean of 5.52. Within the layers the mass runs from 9.61 mₑ at 14° from [10−1] to 22.0 at 12° from [101], with a harmonic mean of 13.4. Their density-of-states mass, with all bands and valleys, is 8.77 mₑ. At the edge's own wavevector, the next band lies 0.21 eV lower. Among the states within 0.1 eV of the edge, that vertical distance falls to about 0.12 eV.", "HSE06 puts the conduction bottom at zone-boundary point k = (0.5, 0, −0.5), so the electrons' masses may differ from these.", "HSE06 puts the valence top at zone-boundary point k = (0.5, 0, −0.5), so the holes' masses may differ from these.", "A check of the slopes at some points suggests that the interpolation makes the electrons about 7% too light.", "The remaining notes are on the crystal's structure and ground state.", "The crystal's relaxation moved far from the starting structure."]}, "run_times": {"this_property": ["r²SCAN+rVV10 single point with band energies, 6 runs (16 atoms, 3×3×3 k-mesh): from 4 s (bands at 2 k-points) to 40 s (bands at 320 k-points) on 16 vCPUs, summing to 2.2 min.", "BoltzTraP2, band interpolation and Boltzmann transport (16 atoms, 12 bands, 556 irreducible k-points): 8 s on 4 vCPUs (AMD EPYC).", "Together these used 36 vCPU-minutes."]}}